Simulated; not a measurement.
{"formula": "Cu(IO3)2", "space_group": "P2_1/m", "property": "magnetic ordering temperature, exchange couplings and magnons", "method": {"name": "r²SCAN+rVV10 fit to collinear orders' energies, with a classical Monte Carlo", "program": "The DFT code and UppASD 6.0.2", "known_error": "Our tests had too few crystals with such spins to give its error."}, "notes": ["These values belong to the calculated collinear order, which may well not be the real one, and another order would have others.", "The couplings are from the energies of collinear orders, with the relaxed crystal held. 15 runs were made, in cells of up to 36 atoms. The k-meshes have 24 to 40 points.", "This fit gave KCuF₃ five times its measured temperature, so with spins on Cu its temperatures may be far too high.", "The Curie–Weiss temperature is much rougher than an ordering temperature, and can have the wrong sign where couplings compete.", "A coupling's neighbours are the number of such pairs that an atom of its first site has, on average.", "With the same couplings, quantum spins S would have mean-field and Curie–Weiss temperatures (S + 1)/S times as large as these classical ones.", "The values leave out spin–orbit coupling.", "The remaining notes are on the crystal's structure and ground state.", "Without a U, the gap in r²SCAN+rVV10 of a compound with moments on an open d shell can be several times too narrow.", "r²SCAN+rVV10 can choose the wrong magnetic order, or give one to a crystal that really has none."], "caution": "Some of these results are doubtful; see the notes after them.", "values": {"curie_temperature_K": 12, "mean_field_temperature_K": 45, "curie_weiss_temperature_K": 45, "model_keeps_the_order": true, "magnon_bandwidth_meV": 46, "mean_spins_with_what_they_induce_μB": {"Cu": 1.0}, "chief_couplings": [{"pair": "Cu–Cu", "distance_Å": 3.14, "neighbours": 2, "J_meV": 5.18}, {"pair": "Cu–Cu", "distance_Å": 4.94, "neighbours": 2, "J_meV": 0.61}]}, "measured": ["Measured on CuI2O6 (P21): Curie-Weiss temperature -2.5 K (fitted from 8 to 300 K, by magnetic susceptibility, on a powder)."], "structure": {"cell": {"a": 4.943, "b": 6.276, "c": 8.157, "beta": 91.91}, "sites": [["Cu", "2a", 0, 0, 0], ["I", "2e", 0.0271, 0.25, 0.6563], ["I", "2e", 0.4645, 0.25, 0.2639], ["O", "2e", 0.1378, 0.25, 0.8804], ["O", "2e", 0.6995, 0.25, 0.1023], ["O", "4f", 0.2393, 0.0309, 0.1913], ["O", "4f", 0.2478, 0.0349, 0.5956]], "relaxed_in": "r²SCAN+rVV10", "starting_structure": "a calculated one from the Materials Project"}, "ground_state": {"method": "r²SCAN+rVV10", "program": "dft", "energy_above_hull_meV_per_atom": 0, "magnetic_order": "ferromagnetic", "kind_of_order_is_decided_in_this_method": false}, "notes_on_the_results": {"notes": ["They are fitted to E = −Σ J e·e over pairs of unit vectors, so a positive J favours parallel spins. There are 5 couplings, out to 8.2 Å, which take in those of longer bonds. Of the couplings, 3 are too small to tell from none, and taken as none. The fit misses the energies by 0.16 meV per spin, where those energies span 12 meV per spin. So large a misfit could hide weak couplings that matter, so the results are rough.", "All of one atom's couplings add up to: Cu +11.6 meV.", "In the model this order is stable against every small turn, so no spiral, canting or other order lies lower.", "In one direction its order has next to no stiffness, since its layers or chains are hardly coupled or since couplings cancel, and a lone layer or chain of such spins never quite orders. So the Monte Carlo's figure is only an estimate: the temperature at which the order spreads across the finite sample that was simulated, or across one of its layers. Whether and where the real crystal orders would depend on its anisotropy and on quantum fluctuations, which are left out.", "The magnons are from linear spin-wave theory without anisotropy, and some spins twist almost freely, at least in one direction, so no stiffness is given for the long waves.", "The remaining notes are on the crystal's structure and ground state.", "The magnetic order is undecided, since the lowest states are too close to rank with confidence.", "The gap depends on the order: in r²SCAN+rVV10 and on the same k-points, another state, with opposed spins and no net moment, has a gap that is 0.11 eV wider."]}, "run_times": {"this_property": ["r²SCAN+rVV10 single point, 15 runs (spin-polarised): from 11 s (18 atoms, 40 k-points) to 28 s (36 atoms, 3×3×3 k-mesh) on 16 vCPUs (AMD EPYC), summing to 4.5 min.", "UppASD, classical Heisenberg Monte Carlo temperature scan with the model's ground state and spin waves (2 spins and 4 couplings per cell, supercells of some thousands of spins): 41 s on 16 vCPUs (Intel Xeon).", "Together these used 82 vCPU-minutes."]}}